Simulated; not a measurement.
{"formula": "Ba4OF6", "space_group": "P6_3mc", "property": "spin–orbit splittings at the band edges", "method": {"name": "r²SCAN with spin–orbit coupling", "program": "dft", "known_error": "In our tests on 11 semiconductors with no atom heavier than tellurium, r²SCAN's split-off energies were typically 5% under the measured ones (in Carrier and Wei, arXiv:cond-mat/0403409), while its gaps are usually too narrow, and its spin splittings have had only one test against measurement (Sakano et al., arXiv:1205.3005)."}, "notes": ["The bands, and so the gap, were made self-consistent with spin–orbit coupling, with no atom moved.", "The remaining notes are on the crystal's structure and ground state.", "The gap of a halide in r²SCAN is typically 25 to 35% too narrow, by our tests."], "caution": "The crystal's structure or ground state is in some doubt; see the notes after the results.", "structure": {"cell": {"a": 8.822, "c": 6.568}, "sites": [["Ba", "2b", "1/3", "2/3", 0], ["Ba", "6c", 0.1836, 0.8164, 0.4858], ["O", "2b", "1/3", "2/3", 0.3734], ["F", "6c", 0.1502, 0.8498, 0.079], ["F", "6c", 0.4677, 0.5323, 0.7436]], "relaxed_in": "r²SCAN", "starting_structure": "a calculated one from the Alexandria database"}, "values": {"r²SCAN_gap_without_the_coupling_eV": 4.27, "r²SCAN_gap_with_the_coupling_eV": 4.25, "valence_top_at": "H", "conduction_bottom_at": "Γ", "valence_spin_splitting_meV": 0, "conduction_spin_splitting_meV": 0, "conduction_spin_splitting_coefficient_α_eV_Å": "under 0.05"}, "ground_state": {"method": "r²SCAN", "program": "dft", "energy_above_hull_meV_per_atom": 55, "magnetic_order": "none"}, "notes_on_the_results": {"notes": ["Without the coupling, neither edge is a threefold level that lies clear of the other bands, so no split-off energy is given.", "Spins at the valence edge: the band's two branches lie within 1 meV of each other. The edge is a valley away from the k-points at which time reversal makes them meet, so it has no linear coefficient.", "Spins at the conduction edge: the band's two branches lie within 1 meV of each other. Near Γ they have no splitting that is linear in k, or one with a coefficient under 0.05 eV Å.", "The remaining notes are on the crystal's structure and ground state.", "Another structure of this formula, one from the Materials Project in space group P4_2/nmc, lies 30 meV per atom below the crystal."]}, "run_times": {"this_property": ["r²SCAN+SOC single point with band energies (22 atoms, 36 k-points, with a search for the band edges over many further k-points): 64 s on 16 vCPUs (AMD EPYC)."]}}